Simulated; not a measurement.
{"formula": "Y3Mg3AgAu2", "space_group": "P-62m", "property": "surface energy and work function", "of": {"face": "(0 0 0 1)", "terminations": ["Mg3Au2, with Y3Ag at 2.01 Å beneath it as cut", "Y3Ag, with Mg3Au2 at 2.01 Å beneath it as cut"]}, "method": {"name": "r²SCAN on a slab", "program": "dft", "known_error": "In our r²SCAN tests, work functions were 0.2 eV too low on average and up to 0.7 (37 faces of 16 crystals), and five elements' mean surface energies within 21% of measurement; compounds' are untested."}, "notes": ["The surface stress is rough: in our test on one face of a metal, it went from 0.8 to 1.9 N/m with the mesh and the thickness.", "The cut breaks 17.6 Y–Mg (3.27 to 3.43 Å), 11.7 Y–Au (3.06 Å) and 5.9 Mg–Ag (2.77 Å) bonds per nm², for the two new faces together.", "The slab's two sides differ, so its energy and stress are their means, and any pair of numbers is in the order of the terminations.", "The slab is bare and stoichiometric. A learned potential (PET-OMat) chose its cut and starting positions, from which r²SCAN relaxed it, with its middle held. A reconstruction may have been missed, and no other thickness was tried.", "The values leave out spin–orbit coupling."], "structure": {"cell": {"a": 7.694, "c": 4.013}, "sites": [["Y", "3f", 0.4158, 0, 0], ["Mg", "3g", 0.7518, 0, 0.5], ["Ag", "1a", 0, 0, 0], ["Au", "2d", "1/3", "2/3", 0.5]], "relaxed_in": "r²SCAN", "starting_structure": "a calculated one from the Open Quantum Materials Database", "slab": {"atoms": 27, "thickness_A": 12.0, "surface_cell": {"a": 7.69, "b": 7.69, "gamma": 120.0}}}, "values": {"mean_surface_energy_J_per_m2": 1.11, "work_function_eV": [3.53, 3.08], "mean_tensile_surface_stress_averaged_over_directions_N_per_m": 1.0, "outer_atoms_move_out_from_slab_middle_A": [{"Mg": 0.1, "Au": -0.19}, {"Y": -0.18, "Ag": 0.07}]}, "ground_state": {"method": "r²SCAN", "program": "dft", "energy_above_hull_meV_per_atom": 0, "magnetic_order": "none"}, "run_times": {"this_property": ["The learned potential PET-OMat, first guess at the structure, which DFT may not use (9 atoms): 11 s on 4 vCPUs (AMD EPYC).", "The learned potential PET-OMat, screening and relaxations of candidate slabs, 3 runs (at most 112 atoms): from 16 s (1 face) to 2.5 min (10 faces) on 16 vCPUs, summing to 3.3 min.", "r²SCAN relaxation in a fixed cell, 6 runs (cell with vacuum): from 21 s (27 atoms, 25 k-points, 4 steps) to 8.3 min (72 atoms, 15 k-points, 7 steps) on 16 vCPUs (Intel Xeon), summing to 14 min.", "r²SCAN single point, 8 runs: from 41 s (27 atoms, 64 k-points, cell with vacuum) to 5.7 min (72 atoms, 28 k-points, cell with vacuum) on 16 vCPUs (Intel Xeon), summing to 19 min.", "r²SCAN single point, 3 runs (9 atoms): from 41 s (1,088 k-points) to 2.5 min (1,176 k-points) on 4 vCPUs (Intel Xeon), summing to 5.5 min.", "Together these used 9.9 vCPU-hours.", "These runs were for 6 cuts of its faces together."]}}